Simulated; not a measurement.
{"formula": "BaCu6Si2", "space_group": "P4/mmm", "property": "orbital make-up of the electronic states", "method": {"name": "r²SCAN, with Löwdin's projections of the states", "program": "our DFT code", "known_error": "In our tests on 61 crystals, our DFT code and VASP agreed within 0.05 eV on a centre and 1 point on a share nine times in ten, but another choice of orbitals often changes a share by 10 to 60% of itself, and typically moves a centre by 0.1 eV, or by 0.3 for an early metal's d and 0.7 for a metal's p."}, "notes": ["Our DFT code projects the states on free atoms' orbitals, made orthogonal by Löwdin's method, and our own script averages over energy, so counts and shares are approximate.", "A shell's centre is the mean energy of the middle 80% of its filled states, over all its element's atoms, and its marks are the means around their 10% and 90% points. Its count includes its share of the bonds, so a formally empty shell has one too.", "Energies are from the Fermi level, and states are counted down to −12 eV, or −17 for Ba 5p and Si 3p. A shell may have gaps between its marks, so its centre is a mean and needn't be a level. Weight in a distant band can pull a mark far out, and the centre too.", "Densities of states are of both spins, and are converged to about 5%, except beside narrow peaks and in dips. Those at the Fermi level are averaged over about 0.1 eV, so beside a steep edge they take in its tail.", "The rest of the states lies in shells that aren't named, such as most elements' outer s, or in no orbital, as between the atoms. Most metals' empty p shells aren't projected on, so their neighbours' counts and shares take in part of that weight.", "The empty d shell of Ba is projected on for the shares, and not for the counts.", "The d shell of Ba is wide enough to take in part of the neighbours' states, so its weight at the Fermi level can be too high.", "These states are calculated without spin–orbit coupling, which would split Ba 5p."], "values": {"filled_shells": {"Ba 5p": {"electrons_per_atom": 6.0, "centre_eV": -13.49, "lower_mark_eV": -13.8, "upper_mark_eV": -12.8}, "Cu 3d": {"electrons_per_atom": 9.8, "centre_eV": -3.17, "lower_mark_eV": -4.5, "upper_mark_eV": -1.9}, "Si 3p": {"electrons_per_atom": 3.6, "centre_eV": -2.72, "lower_mark_eV": -5.9, "upper_mark_eV": -0.4}}, "states_at_the_fermi_level_per_eV_per_atom": 0.36, "mean_states_per_eV_per_atom_in_ranges_from_the_fermi_level": {"−1.5 to 0 eV": 0.45, "−0.3 to 0 eV": 0.4, "0 to 0.3 eV": 0.35, "0 to 1.5 eV": 0.32}, "shares_at_the_fermi_level_percent": {"Si 3p": 39, "Cu 3d": 22, "Ba 5d": 10, "the rest": 29}, "states_at_the_fermi_level_per_eV_per_atom_of_its_element": {"Ba 5d": 0.34, "Cu 3d": 0.12, "Si 3p": 0.63}}, "structure": {"cell": {"a": 4.127, "c": 8.785}, "sites": [["Ba", "1a", 0, 0, 0], ["Cu", "1b", 0, 0, 0.5], ["Cu", "1d", 0.5, 0.5, 0.5], ["Cu", "4i", 0, 0.5, 0.3396], ["Si", "2h", 0.5, 0.5, 0.2166]], "relaxed_in": "r²SCAN", "starting_structure": "a calculated one from the Alexandria database"}, "ground_state": {"method": "r²SCAN", "program": "our DFT code", "energy_above_hull_meV_per_atom": 74, "magnetic_order": "none"}, "notes_on_the_results": {"notes": ["Within 1.5 eV of the Fermi level the density of states, per eV and atom and averaged over about 0.1 eV, is highest (0.53) at −0.85 eV. Within 1.5 eV of the Fermi level it is lowest (0.28) at the upper end of that range."]}, "run_times": {"this_property": ["Our DFT code, r²SCAN single point with density of states, 2 runs (9 atoms, 324 k-points, 2,048-point k-mesh for the density of states): 13 to 18 s each on 16 vCPUs (AMD EPYC).", "Of these, the runs added for the analysis of the shells (methods run: r²SCAN) used 4.8 vCPU-minutes.", "Of these, the runs added for the analysis of the Fermi level (methods run: r²SCAN) used 3.5 vCPU-minutes.", "A calculation may also rest on runs that weren't added for it."]}}